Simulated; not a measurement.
{"material": "amorphous Ti₀.₇Ga₀.₃O₁.₈₅ on monolayer MoTe₂", "family": "amorphous insulators on monolayer channels", "design": {"channel": "MoTe2", "host": "Ti", "guest": "Ga", "share": 0.3, "nitrogen": 0}, "what": "one periodic stack of amorphous Ti₀.₇Ga₀.₃O₁.₈₅ and monolayer MoTe₂, with two interfaces", "formula": "Ga16Mo12Ti37H8O102Te24", "method": "A stack is periodic, with one perfect trigonal prismatic sheet of 12 formula units between the two faces of a film of the insulator. The film was melted and quenched alone by the learned potential PET-MAD, with every mass set to 25 u, and four hydrogens on each face, which extra anions balance (two H₂O in an oxide). Restraints kept it within 21 Å, the anions apart, and each hydrogen on an anion near its face. That potential, with D3's dispersion, laid the sheet on the film and set the stack's height. Then r²SCAN+rVV10 relaxed its atoms for up to about eight steps at Γ, and r²SCAN at one other k-point lined up the sheet and the film's middle by the potentials at their atoms. The insulator's edges are medians over 6 cells of the glass alone, which PET-MAD quenched and r²SCAN relaxed. They are from PBE0 with 1/ε∞ of exact exchange, in one snapshot of PET-MAD's zero-point and 300 K vibrations. The sheet is cut from the 2H crystal, as r²SCAN+rVV10 relaxes that. Its edges are the free sheet's in HSE06, each moved as spin–orbit coupling moves r²SCAN's. The code is our DFT code, but for the crystal, the spin–orbit shifts and the glass's ε∞, which are VASP's.", "check_against_measurements": {"summary": "This method failed its check, against 20 barriers for holes by photoemission on MoS₂ and WS₂ of one or more layers. A change of insulator was 1.31 eV off (root mean square), where 0.5 was allowed and predicting no change gives 1.28. The values were 1.0 eV off, and the worst, one each of TiO₂ and ZnO, 2.5 eV. Three changes of channel on silica were 0.95 eV off, against 0.57. Six conduction edges by internal photoemission were from 0.4 eV too low to 1.4 eV too high. These figures are from before hydrogen was tethered to the anions in the melt. The channel's gap, which the barrier for electrons subtracts, is unchecked, as are the density, the permittivity and the bonds.", "properties": {}}, "caveats": ["The barriers rest on the dipoles of the film's faces, which the potential and the assumed amount of hydrogen set, and the standard errors leave that out. The potential feels no long-range field, and nothing keeps a film unpolarised. So a stack's barriers are for the film's middle, between faces whose own can differ by 2 eV. An insulator that is grown on a sheet may meet it quite differently, and its screening of the sheet's gap isn't included.", "A stack has a gap if r²SCAN gives it over 0.3 eV at its one k-point. The others are averaged in, and the mean is unsound if they are the majority.", "By our own rule, a cell is partly crystallised if its cations' strongest Bragg peak is over half a perfect crystal's. Glassy ones have 0.15 to 0.4 of it, and some lie between.", "The hybrid's gaps of these glasses can miss those of real films by about 2 eV either way. Silica's is 9.9 eV against a measured 8.9 (Afanas'ev and Stesmans, 2000).", "The quick quench leaves defects in some films, such as molecules of water, or silicon with under four anions."], "this_stack": {"electron_barrier_ev": -0.387, "hole_barrier_ev": 4.035, "r2scan_gap_at_one_k_point_ev": 0.36}, "mean_of_all_stacks": {"electron_barrier_ev": 0.142, "hole_barrier_ev": 3.504, "percent_with_a_gap": 100.0}, "partly_crystallised": false, "strongest_bragg_peak_of_the_cations": 0.19, "closest_pair_across_without_hydrogen": {"atoms": "Te–O", "angstrom": 3.01}, "hydrogens_on_no_anion": 0, "oxygens_with_two_or_more_hydrogens": 0, "quench_ps": 15.0, "structure_from_learned_potential": {"lattice_angstrom": [[12.271, 0.0, 0.0], [-6.135, 10.627, 0.0], [0.0, 0.0, 26.101]], "sites_fractional": [["Mo", 0.1651, 0.6461, 0.0698], ["Te", 0.8327, 0.3119, 0.0004], ["Te", 0.8342, 0.3124, 0.1355], ["Mo", 0.333, 0.981, 0.0709], ["Te", 0.9998, 0.6469, 0.0], ["Te", 0.9967, 0.6446, 0.138], ["Mo", 0.1655, 0.1462, 0.0714], ["Te", 0.8325, 0.8125, 0.0015], ["Te", 0.832, 0.813, 0.1391], ["Mo", 0.3329, 0.4807, 0.0714], ["Te", 0.0004, 0.145, 0.0011], ["Te", 0.9979, 0.1468, 0.1393], ["Mo", 0.4988, 0.8119, 0.0702], ["Te", 0.1683, 0.4808, 0.001], ["Te", 0.1643, 0.4792, 0.139], ["Mo", 0.4988, 0.3127, 0.0705], ["Te", 0.1663, 0.9805, 0.0023], ["Te", 0.1655, 0.9795, 0.1399], ["Mo", 0.6652, 0.6459, 0.0702], ["Te", 0.3306, 0.3134, 0.0033], ["Te", 0.3332, 0.3132, 0.1402], ["Mo", 0.8326, 0.9795, 0.0701], ["Te", 0.4979, 0.6448, 0.0014], ["Te", 0.5005, 0.647, 0.1398], ["Mo", 0.6652, 0.1449, 0.0694], ["Te", 0.3323, 0.8139, 0.0018], ["Te", 0.3321, 0.8126, 0.139], ["Mo", 0.8319, 0.4798, 0.0684], ["Te", 0.499, 0.1464, 0.0016], ["Te", 0.5013, 0.1474, 0.1394], ["Mo", 0.9992, 0.813, 0.0702], ["Te", 0.6631, 0.4786, 0.0008], ["Te", 0.6663, 0.4793, 0.1384], ["Mo", 0.0013, 0.3127, 0.0688], ["Te", 0.6653, 0.9781, 0.0011], ["Te", 0.6652, 0.9787, 0.1385], ["Ti", 0.3675, 0.28, 0.8591], ["O", 0.5027, 0.6393, 0.3039], ["O", 0.1858, 0.1533, 0.6164], ["O", 0.478, 0.3797, 0.6382], ["O", 0.6069, 0.3444, 0.3771], ["Ti", 0.3084, 0.1432, 0.4336], ["Ti", 0.3357, 0.7053, 0.5528], ["O", 0.4235, 0.0967, 0.478], ["Ti", 0.4455, 0.5831, 0.4491], ["O", 0.1977, 0.757, 0.5215], ["O", 0.1869, 0.4146, 0.8337], ["Ga", 0.6238, 0.3524, 0.7794], ["Ga", 0.4196, 0.4753, 0.3287], ["Ga", 0.1894, 0.8241, 0.59], ["O", 0.7882, 0.5811, 0.5389], ["O", 0.1727, 0.8746, 0.3305], ["O", 0.1504, 0.9327, 0.6509], ["O", 0.7706, 0.4816, 0.8032], ["O", 0.488, 0.2901, 0.8212], ["O", 0.0139, 0.7302, 0.5985], ["Ti", 0.0514, 0.4085, 0.5699], ["O", 0.0411, 0.7069, 0.4144], ["O", 0.5686, 0.394, 0.7203], ["O", 0.0413, 0.3727, 0.3765], ["Ti", 0.2808, 0.7203, 0.6919], ["Ga", 0.1682, 0.5261, 0.7906], ["Ti", 0.8818, 0.0796, 0.7223], ["O", 0.5605, 0.5486, 0.4861], ["Ti", 0.9169, 0.535, 0.7723], ["Ga", 0.2768, 0.1222, 0.567], ["O", 0.9083, 0.6582, 0.3346], ["Ga", 0.4753, 0.2488, 0.328], ["O", 0.8937, 0.229, 0.697], ["O", 0.9702, 0.5653, 0.5105], ["Ti", 0.0794, 0.7118, 0.3419], ["O", 0.5344, 0.8876, 0.3616], ["O", 0.7663, 0.5769, 0.4276], ["O", 0.733, 0.9029, 0.3062], ["O", 0.7976, 0.9087, 0.7467], ["O", 0.5601, 0.2095, 0.2802], ["O", 0.1721, 0.6299, 0.3377], ["O", 0.7235, 0.176, 0.3427], ["O", 0.8711, 0.1207, 0.5955], ["O", 0.137, 0.5378, 0.444], ["O", 0.4339, 0.1451, 0.588], ["Ti", 0.1601, 0.0154, 0.3458], ["Ga", 0.8785, 0.9858, 0.3443], ["Ga", 0.0429, 0.1815, 0.6146], ["O", 0.3575, 0.1771, 0.6937], ["O", 0.6332, 0.6418, 0.7064], ["O", 0.2422, 0.175, 0.505], ["Ti", 0.1019, 0.6566, 0.4674], ["O", 0.217, 0.2168, 0.8266], ["O", 0.4119, 0.4656, 0.7663], ["Ti", 0.1855, 0.0985, 0.689], ["O", 0.3101, 0.6371, 0.7561], ["O", 0.7899, 0.0037, 0.4024], ["O", 0.9802, 0.9151, 0.3557], ["Ti", 0.5882, 0.9178, 0.664], ["O", 0.2328, 0.8214, 0.7192], ["O", 0.1031, 0.3899, 0.7444], ["O", 0.7297, 0.7169, 0.3539], ["O", 0.187, 0.5439, 0.549], ["O", 0.3015, 0.4444, 0.4597], ["Ti", 0.2937, 0.9302, 0.4861], ["O", 0.418, 0.6519, 0.5902], ["O", 0.8697, 0.4112, 0.4287], ["O", 0.6284, 0.9604, 0.5929], ["Ti", 0.0203, 0.4071, 0.6886], ["O", 0.4033, 0.4373, 0.8844], ["O", 0.7907, 0.4, 0.2308], ["O", 0.9763, 0.1477, 0.7795], ["O", 0.1927, 0.1004, 0.2873], ["O", 0.0843, 0.3519, 0.6343], ["Ti", 0.7209, 0.2556, 0.2744], ["O", 0.7862, 0.5375, 0.6415], ["O", 0.0283, 0.6357, 0.2661], ["O", 0.1816, 0.1548, 0.3947], ["O", 0.6594, 0.1609, 0.5427], ["O", 0.2485, 0.4132, 0.3457], ["Ti", 0.6084, 0.77, 0.3421], ["O", 0.7982, 0.0201, 0.5083], ["O", 0.4292, 0.3054, 0.4436], ["O", 0.3354, 0.4011, 0.5567], ["O", 0.6716, 0.1776, 0.4312], ["Ti", 0.8547, 0.7295, 0.3894], ["O", 0.355, 0.1154, 0.3676], ["O", 0.001, 0.0825, 0.6773], ["O", 0.7522, 0.1441, 0.2396], ["O", 0.3062, 0.8213, 0.4369], ["O", 0.3429, 0.1629, 0.9092], ["Ti", 0.7388, 0.8791, 0.4613], ["Ti", 0.5206, 0.0315, 0.5846], ["O", 0.7008, 0.7953, 0.5293], ["Ti", 0.2129, 0.3073, 0.504], ["O", 0.4665, 0.7618, 0.6904], ["O", 0.5793, 0.9524, 0.4533], ["Ga", 0.8177, 0.5028, 0.477], ["Ti", 0.3938, 0.3667, 0.711], ["O", 0.2166, 0.2527, 0.7236], ["Ti", 0.4259, 0.5063, 0.6056], ["O", 0.0407, 0.5439, 0.8127], ["Ti", 0.8893, 0.5632, 0.5903], ["Ti", 0.4571, 0.626, 0.7395], ["O", 0.5024, 0.5133, 0.3923], ["O", 0.4796, 0.977, 0.651], ["O", 0.5971, 0.7592, 0.4225], ["Ti", 0.0879, 0.8367, 0.7189], ["O", 0.2118, 0.9556, 0.5493], ["O", 0.8774, 0.4147, 0.7185], ["Ga", 0.8124, 0.164, 0.5366], ["O", 0.3708, 0.64, 0.3945], ["Ga", 0.5929, 0.2001, 0.4868], ["O", 0.9171, 0.801, 0.6814], ["O", 0.6953, 0.0426, 0.7081], ["Ti", 0.1378, 0.2699, 0.7836], ["O", 0.9952, 0.1498, 0.3338], ["O", 0.6423, 0.2358, 0.6543], ["Ti", 0.6603, 0.0366, 0.3918], ["Ti", 0.5774, 0.4423, 0.4326], ["O", 0.4141, 0.9082, 0.5438], ["O", 0.8146, 0.4034, 0.3224], ["O", 0.926, 0.3243, 0.5144], ["O", 0.6568, 0.2258, 0.763], ["O", 0.6025, 0.5935, 0.6017], ["Ti", 0.7421, 0.3162, 0.3838], ["Ti", 0.7706, 0.7979, 0.698], ["O", 0.9282, 0.9359, 0.5797], ["Ti", 0.2012, 0.5289, 0.3756], ["O", 0.2736, 0.7524, 0.6189], ["Ti", 0.1091, 0.2584, 0.3762], ["Ti", 0.4468, 0.8093, 0.4276], ["O", 0.9487, 0.4531, 0.6073], ["Ti", 0.7331, 0.2257, 0.7068], ["O", 0.128, 0.5795, 0.6887], ["Ga", 0.494, 0.235, 0.6488], ["O", 0.0736, 0.2611, 0.4492], ["Ti", 0.8478, 0.5324, 0.2754], ["O", 0.9806, 0.7003, 0.755], ["O", 0.3789, 0.4949, 0.6757], ["O", 0.4152, 0.7024, 0.49], ["O", 0.7403, 0.5875, 0.258], ["O", 0.5566, 0.7256, 0.7894], ["Ga", 0.9964, 0.3655, 0.447], ["Ti", 0.781, 0.9385, 0.5758], ["Ga", 0.9926, 0.8657, 0.6191], ["O", 0.0883, 0.2716, 0.5498], ["O", 0.6521, 0.3691, 0.4826], ["O", 0.2008, 0.967, 0.4447], ["O", 0.4109, 0.3385, 0.2997], ["Ga", 0.6731, 0.6341, 0.5379], ["O", 0.1268, 0.9871, 0.744], ["O", 0.8479, 0.8328, 0.4444], ["O", 0.7253, 0.8675, 0.646], ["Ga", 0.6375, 0.5178, 0.6639], ["H", 0.7336, 0.6455, 0.2813], ["H", 0.7431, 0.07, 0.2568], ["H", 0.2573, 0.1903, 0.285], ["H", 0.0781, 0.6018, 0.2526], ["H", 0.4692, 0.5102, 0.8673], ["H", 0.3646, 0.1007, 0.8989], ["H", 0.6411, 0.7976, 0.7883], ["H", 0.2607, 0.4359, 0.8549]]}, "structure_after_r2scan": {"lattice_angstrom": [[12.271, 0.0, 0.0], [-6.135, 10.627, 0.0], [0.0, 0.0, 26.101]], "sites_fractional": [["Mo", 0.1219, 0.5876, 0.0695], ["Te", 0.791, 0.2562, 0.0006], ["Te", 0.7916, 0.2581, 0.1345], ["Mo", 0.2889, 0.925, 0.0704], ["Te", 0.9581, 0.5922, 0.9998], ["Te", 0.9545, 0.5903, 0.1367], ["Mo", 0.1215, 0.0873, 0.0709], ["Te", 0.79, 0.7574, 0.0017], ["Te", 0.7911, 0.7577, 0.1379], ["Mo", 0.2897, 0.4274, 0.0713], ["Te", 0.958, 0.0894, 0.0006], ["Te", 0.9565, 0.0912, 0.1393], ["Mo", 0.4603, 0.7588, 0.0708], ["Te", 0.1264, 0.4252, 0.9999], ["Te", 0.1219, 0.4238, 0.1399], ["Mo", 0.4592, 0.2582, 0.07], ["Te", 0.1252, 0.9257, 0.0003], ["Te", 0.1233, 0.9231, 0.1402], ["Mo", 0.6224, 0.5877, 0.07], ["Te", 0.2883, 0.2586, 0.004], ["Te", 0.2908, 0.2574, 0.139], ["Mo", 0.7894, 0.9258, 0.07], ["Te", 0.457, 0.5915, 0.0021], ["Te", 0.4591, 0.5916, 0.1401], ["Mo", 0.6226, 0.0863, 0.0693], ["Te", 0.2912, 0.7576, 0.0023], ["Te", 0.2892, 0.7563, 0.1383], ["Mo", 0.7882, 0.4257, 0.0678], ["Te", 0.4575, 0.0897, 0.0019], ["Te", 0.4585, 0.0907, 0.139], ["Mo", 0.9603, 0.76, 0.0693], ["Te", 0.6207, 0.4232, 0.9992], ["Te", 0.6243, 0.4231, 0.1391], ["Mo", 0.9618, 0.2585, 0.0688], ["Te", 0.6234, 0.9222, 0.0001], ["Te", 0.6247, 0.9246, 0.1401], ["Ti", 0.3658, 0.2727, 0.8597], ["O", 0.5115, 0.6523, 0.3043], ["O", 0.1947, 0.1656, 0.6161], ["O", 0.4891, 0.3951, 0.6387], ["O", 0.6177, 0.3575, 0.3767], ["Ti", 0.3208, 0.1571, 0.4333], ["Ti", 0.3462, 0.7201, 0.5525], ["O", 0.4333, 0.1097, 0.4779], ["Ti", 0.4564, 0.5969, 0.4485], ["O", 0.206, 0.7708, 0.5223], ["O", 0.1978, 0.4234, 0.832], ["Ga", 0.633, 0.3691, 0.7814], ["Ga", 0.4304, 0.4878, 0.3275], ["Ga", 0.1976, 0.8371, 0.5904], ["O", 0.7987, 0.5943, 0.5381], ["O", 0.1815, 0.8883, 0.3308], ["O", 0.1594, 0.9445, 0.6506], ["O", 0.7822, 0.4976, 0.8036], ["O", 0.4966, 0.3088, 0.8221], ["O", 0.0219, 0.744, 0.5978], ["Ti", 0.0611, 0.4227, 0.5695], ["O", 0.0514, 0.7187, 0.4132], ["O", 0.5787, 0.4113, 0.7217], ["O", 0.0529, 0.3857, 0.3761], ["Ti", 0.2901, 0.7347, 0.6922], ["Ga", 0.1792, 0.5371, 0.7907], ["Ti", 0.8911, 0.0957, 0.7219], ["O", 0.5721, 0.5631, 0.4854], ["Ti", 0.9269, 0.5498, 0.7716], ["Ga", 0.2866, 0.1362, 0.5668], ["O", 0.9184, 0.6718, 0.3333], ["Ga", 0.4876, 0.2613, 0.3271], ["O", 0.9021, 0.2443, 0.696], ["O", 0.9826, 0.5803, 0.5094], ["Ti", 0.0884, 0.724, 0.3395], ["O", 0.5437, 0.9007, 0.3629], ["O", 0.7771, 0.5884, 0.4264], ["O", 0.7414, 0.916, 0.3074], ["O", 0.8071, 0.9248, 0.7466], ["O", 0.5743, 0.2175, 0.2834], ["O", 0.184, 0.644, 0.3376], ["O", 0.7402, 0.1875, 0.3448], ["O", 0.88, 0.1345, 0.5951], ["O", 0.1478, 0.55, 0.444], ["O", 0.4438, 0.1591, 0.5877], ["Ti", 0.1694, 0.0291, 0.3457], ["Ga", 0.8884, 0.9999, 0.344], ["Ga", 0.0518, 0.1951, 0.6143], ["O", 0.3677, 0.1911, 0.6934], ["O", 0.6418, 0.657, 0.7059], ["O", 0.2542, 0.1906, 0.505], ["Ti", 0.1154, 0.6725, 0.4658], ["O", 0.2218, 0.2194, 0.8221], ["O", 0.4193, 0.4819, 0.7658], ["Ti", 0.1963, 0.1147, 0.6887], ["O", 0.3191, 0.6507, 0.7554], ["O", 0.8, 0.0155, 0.4033], ["O", 0.9877, 0.9273, 0.3561], ["Ti", 0.5972, 0.9339, 0.664], ["O", 0.2444, 0.8377, 0.7195], ["O", 0.1128, 0.4041, 0.7431], ["O", 0.7373, 0.7276, 0.3542], ["O", 0.1983, 0.5574, 0.5489], ["O", 0.3132, 0.4577, 0.4597], ["Ti", 0.3015, 0.9428, 0.4867], ["O", 0.43, 0.6692, 0.5908], ["O", 0.8802, 0.423, 0.4284], ["O", 0.6372, 0.9739, 0.5929], ["Ti", 0.0297, 0.4225, 0.6882], ["O", 0.3773, 0.4177, 0.8882], ["O", 0.8044, 0.3987, 0.2308], ["O", 0.9832, 0.1637, 0.7789], ["O", 0.2014, 0.1143, 0.2879], ["O", 0.0931, 0.3659, 0.6339], ["Ti", 0.7327, 0.2564, 0.274], ["O", 0.7967, 0.5538, 0.6413], ["O", 0.0379, 0.6486, 0.2658], ["O", 0.1897, 0.1652, 0.3955], ["O", 0.6689, 0.1746, 0.5424], ["O", 0.2605, 0.4266, 0.3463], ["Ti", 0.6177, 0.782, 0.3428], ["O", 0.8069, 0.0328, 0.5083], ["O", 0.441, 0.3188, 0.4431], ["O", 0.346, 0.417, 0.5573], ["O", 0.6804, 0.1902, 0.4311], ["Ti", 0.8666, 0.7423, 0.3871], ["O", 0.3646, 0.1289, 0.3676], ["O", 0.0116, 0.0993, 0.6774], ["O", 0.7483, 0.1306, 0.2454], ["O", 0.312, 0.8303, 0.4382], ["O", 0.3374, 0.1443, 0.902], ["Ti", 0.7516, 0.8912, 0.4612], ["Ti", 0.5298, 0.0447, 0.5838], ["O", 0.7108, 0.8088, 0.5297], ["Ti", 0.2234, 0.3218, 0.5041], ["O", 0.4751, 0.7779, 0.6897], ["O", 0.5862, 0.966, 0.4544], ["Ga", 0.8301, 0.5168, 0.4763], ["Ti", 0.4045, 0.3834, 0.7113], ["O", 0.2276, 0.27, 0.7214], ["Ti", 0.4376, 0.5238, 0.6056], ["O", 0.0509, 0.556, 0.8104], ["Ti", 0.8986, 0.5769, 0.5899], ["Ti", 0.4675, 0.6422, 0.7391], ["O", 0.5125, 0.5268, 0.392], ["O", 0.4895, 0.9935, 0.6506], ["O", 0.6071, 0.7737, 0.4229], ["Ti", 0.099, 0.8519, 0.7186], ["O", 0.2224, 0.9697, 0.5496], ["O", 0.8863, 0.4297, 0.7183], ["Ga", 0.8219, 0.1777, 0.5359], ["O", 0.3814, 0.6541, 0.3949], ["Ga", 0.6028, 0.2146, 0.4864], ["O", 0.9265, 0.8169, 0.6811], ["O", 0.7038, 0.0589, 0.708], ["Ti", 0.1476, 0.282, 0.7829], ["O", 0.0057, 0.1636, 0.3345], ["O", 0.6527, 0.2534, 0.6548], ["Ti", 0.6711, 0.0498, 0.3922], ["Ti", 0.5903, 0.4569, 0.4313], ["O", 0.4239, 0.9195, 0.5438], ["O", 0.8286, 0.4122, 0.3219], ["O", 0.9366, 0.3377, 0.5141], ["O", 0.6679, 0.2439, 0.7636], ["O", 0.614, 0.6091, 0.6014], ["Ti", 0.7538, 0.3293, 0.3825], ["Ti", 0.7802, 0.8136, 0.6985], ["O", 0.937, 0.9509, 0.5805], ["Ti", 0.2121, 0.5424, 0.3752], ["O", 0.2826, 0.7662, 0.6191], ["Ti", 0.1211, 0.272, 0.3763], ["Ti", 0.4567, 0.824, 0.428], ["O", 0.9587, 0.4674, 0.6068], ["Ti", 0.7426, 0.2422, 0.7073], ["O", 0.1357, 0.5951, 0.6885], ["Ga", 0.5034, 0.2496, 0.6482], ["O", 0.0855, 0.2759, 0.4495], ["Ti", 0.8567, 0.5337, 0.2716], ["O", 0.9893, 0.7144, 0.753], ["O", 0.3917, 0.5133, 0.6756], ["O", 0.4246, 0.7149, 0.4904], ["O", 0.7315, 0.5694, 0.2637], ["O", 0.569, 0.7466, 0.787], ["Ga", 0.0069, 0.379, 0.4464], ["Ti", 0.7892, 0.952, 0.576], ["Ga", 0.0016, 0.8793, 0.6187], ["O", 0.0984, 0.2851, 0.55], ["O", 0.6633, 0.3834, 0.4823], ["O", 0.2101, 0.9794, 0.445], ["O", 0.4195, 0.3486, 0.3004], ["Ga", 0.6837, 0.6472, 0.5374], ["O", 0.1366, 0.0025, 0.7431], ["O", 0.858, 0.8422, 0.4446], ["O", 0.7359, 0.8843, 0.6465], ["Ga", 0.6477, 0.5323, 0.6644], ["H", 0.7327, 0.6372, 0.2833], ["H", 0.7371, 0.0532, 0.2604], ["H", 0.2663, 0.204, 0.284], ["H", 0.0931, 0.6292, 0.2464], ["H", 0.4541, 0.4966, 0.8927], ["H", 0.3825, 0.0988, 0.9012], ["H", 0.6542, 0.817, 0.7892], ["H", 0.2662, 0.4371, 0.8562]]}, "definitions": "The barrier for holes is the channel's valence edge less the insulator's, and that for electrons is the insulator's conduction edge less the channel's. By our own rule, the glass's valence edge passes over one filled level for every 20 anions, which in oxides usually puts it 0.2 to 0.7 eV under the highest, and with nitrogen can put it further. Its conduction edge passes over up to as many empty levels that are spread over fewer than ten atoms.", "run_times": ["r²SCAN and HSE06 on the channel in our DFT code, 2 runs (3 to 12 atoms): 17 to 235 s each on 16 vCPUs (AMD EPYC, Intel Xeon).", "melt, quench and vibrations of the glass with PET-MAD, 6 runs (114 atoms): 1,503 to 3,183 s each on 4 vCPUs (AMD EPYC, Intel Xeon).", "r²SCAN relaxation of the glass in our DFT code, 6 runs (114 atoms): 190 to 636 s each on 16 vCPUs (AMD EPYC).", "levels of the glass in our DFT code, once with HSE06 and twice with dielectric-dependent PBE0, 6 runs (114 atoms): 344 to 808 s each on 16 vCPUs (AMD EPYC).", "melt and quench of the film with PET-MAD, 16 runs (163 atoms): 2,691 to 2,985 s each on 4 vCPUs (AMD EPYC).", "relaxation of the sheet on the film with PET-MAD and D3, 16 runs (199 atoms): 531 to 1,310 s each on 4 vCPUs (AMD EPYC, Intel Xeon).", "r²SCAN+rVV10 relaxation of the stack in our DFT code, 16 runs (199 atoms): 141 to 781 s each on 16 vCPUs (AMD EPYC, Intel Xeon)."]}